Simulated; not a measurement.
{"formula": "KCu2MoCl8", "space_group": "P-1", "property": "magnetic ground state among collinear orders", "method": {"name": "r²SCAN+U+rVV10 (U = 2.7 eV on Mo)", "program": "dft", "known_error": "On oxides and halides with a U in our tests, it told rightly whether a magnet has a net moment or is an antiferromagnet in 158 of 184, missed measured ordered moments by 0.3 μB on average, and gave an order to 10 of 11 that really have none. Its competing phases and elements may have used any of our builds. Put on one zero, their energies agreed within 0.13 meV per atom in nine of ten, but about one magnetic run in fifty ended in another state."}, "notes": ["The moments are spins alone, and a site's is that within a sphere whose radius is about 0.4 of its atom's shortest bond. That holds only a third to three quarters of a 4d or 5d ion's spin.", "A label such as Cl3 counts that element's sites, in the structure's order.", "r²SCAN binds monovalent Cu in halides too weakly against divalent Cu and the metal, by 0.3 to 0.5 eV for each Cu atom in our tests against measurement. So it makes the real CuCl, CuBr and CuI unstable, and halides with less Cu too stable."], "caution": "Some of these results are doubtful; see the notes after them.", "values": {"magnetic_order": "ferrimagnetic", "kind_of_order_is_decided_in_this_method": true, "net_moment_μB_per_formula_unit": 1.0, "magnetisation_T": 0.039, "site_moments_μB": {"Cu": -0.35, "Mo": 1.47, "Cl3": -0.03, "Cl4": -0.09}, "list_of_orders": [{"order": "parallel spins on Mo with Cu opposed", "energy_meV_per_magnetic_atom": -36}, {"order": "spins opposed in all of the Mo–Mo pairs at 6.00 Å, all at 6.45 Å and all at 8.26 Å", "energy_meV_per_magnetic_atom": -27}, {"order": "spins opposed in all of the Mo–Mo pairs at 6.00 Å, none at 6.45 Å and all at 8.26 Å", "energy_meV_per_magnetic_atom": -23}, {"order": "spins opposed in none of the Mo–Mo pairs at 6.00 Å, all at 6.45 Å and none at 8.26 Å", "energy_meV_per_magnetic_atom": -7.2}, {"order": "parallel spins", "energy_meV_per_magnetic_atom": 0}]}, "structure": {"cell": {"a": 5.982, "b": 6.448, "c": 8.268, "alpha": 71.24, "beta": 80.2, "gamma": 82.89}, "sites": [["K", "1a", 0, 0, 0], ["Cu", "2i", 0.4686, 0.5261, 0.8169], ["Mo", "1g", 0, 0.5, 0.5], ["Cl", "2i", 0.0846, 0.507, 0.7794], ["Cl", "2i", 0.1518, 0.8424, 0.3645], ["Cl", "2i", 0.365, 0.3094, 0.4532], ["Cl", "2i", 0.5017, 0.7723, 0.9553]], "relaxed_in": "r²SCAN+U+rVV10 (U = 2.7 eV on Mo)", "starting_structure": "a calculated one from the Alexandria database"}, "ground_state": {"method": "r²SCAN+U+rVV10", "program": "dft", "energy_above_hull_meV_per_atom": 88}, "notes_on_the_results": {"notes": ["By their coarse meshes of k-points, the list's energies can be several meV off.", "This is the lowest state found from 14 collinear starts. The list's distances and energies, per Mo, are from rougher runs with fewer k-points, on the structure relaxed from parallel spins. With the two compared states relaxed and with the full k-points, the best other state whose large spins aren't parallel lies 7.2 meV per Mo higher. The list leaves out further states, from +76 up.", "The electrons with a U may settle in several states, and this is the lowest that a search found in this cell.", "The gap in r²SCAN+U+rVV10 may be too narrow, but a U on Mo or W can also open a gap in a crystal that is really a metal."]}}